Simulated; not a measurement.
{"formula": "Co2Ni2Ir", "space_group": "C2/m", "property": "orbital make-up of the electronic states", "method": {"name": "r²SCAN, with Löwdin's projections of the states", "program": "our DFT code", "known_error": "In our tests on 61 crystals, our DFT code and VASP agreed within 0.05 eV on a centre and 1 point on a share nine times in ten, but another choice of orbitals often changes a share by 10 to 60% of itself, and typically moves a centre by 0.1 eV, or by 0.3 for an early metal's d and 0.7 for a metal's p."}, "notes": ["Our DFT code projects the states on free atoms' orbitals, made orthogonal by Löwdin's method, and our own script averages over energy, so counts and shares are approximate.", "A shell's centre is the mean energy of the middle 80% of its filled states, over all its element's atoms, and its marks are the means around their 10% and 90% points. Its count includes its share of the bonds, so a formally empty shell has one too.", "Energies are from the Fermi level, and states are counted down to −12 eV. A shell may have gaps between its marks, so its centre is a mean and needn't be a level. Weight in a distant band can pull a mark far out, and the centre too.", "Densities of states are of both spins, and are converged to about 5%, except beside narrow peaks and in dips. Those at the Fermi level are averaged over about 0.1 eV, so beside a steep edge they take in its tail.", "The rest of the states lies in shells that aren't named, such as most elements' outer s, or in no orbital, as between the atoms. Most metals' empty p shells aren't projected on, so their neighbours' counts and shares take in part of that weight.", "These states are calculated without spin–orbit coupling, which would split Ir 5d.", "The remaining notes are on the crystal's structure and ground state.", "r²SCAN puts the magnetic metals Cr, Fe and Co too low in energy beside many of their compounds, so one that has been made can seem unstable, most of all where that element is among its competing phases.", "The magnetic orders were compared without spin–orbit coupling, which is strong on Ir, and can change which is lowest.", "r²SCAN can give a metal moments that are too large, or that the real one lacks, and can choose the wrong order."], "structure": {"cell": {"a": 7.942, "b": 3.629, "c": 5.6, "beta": 134.39}, "sites": [["Co", "4i", 0.4017, 0, 0.2078], ["Ni", "4i", 0.1983, 0, 0.6004], ["Ir", "2a", 0, 0, 0]], "relaxed_in": "r²SCAN", "starting_structure": "a calculated one from the Alexandria database"}, "values": {"filled_shells": {"Co 3d": {"electrons_per_atom": 7.7, "centre_eV": -2.95, "lower_mark_eV": -5.2, "upper_mark_eV": -0.8}, "Ni 3d": {"electrons_per_atom": 8.8, "centre_eV": -2.37, "lower_mark_eV": -4.6, "upper_mark_eV": -0.8}, "Ir 5d": {"electrons_per_atom": 8.1, "centre_eV": -3.59, "lower_mark_eV": -5.8, "upper_mark_eV": -0.8}}, "states_at_the_fermi_level_per_eV_per_atom": 0.81, "mean_states_per_eV_per_atom_in_ranges_from_the_fermi_level": {"−1.5 to 0 eV": 1.34, "−0.3 to 0 eV": 0.8, "0 to 0.3 eV": 0.99, "0 to 1.5 eV": 0.96}, "shares_at_the_fermi_level_percent": {"Co 3d": 47, "Ni 3d": 32, "Ir 5d": 12, "the rest": 10}, "states_at_the_fermi_level_per_eV_per_atom_of_its_element": {"Co 3d": 0.95, "Ni 3d": 0.64, "Ir 5d": 0.48}}, "ground_state": {"method": "r²SCAN", "program": "our DFT code", "energy_above_hull_meV_per_atom": 37, "magnetic_order": "ferromagnetic"}, "notes_on_the_results": {"notes": ["Within 1.5 eV of the Fermi level the density of states, per eV and atom and averaged over about 0.1 eV, is highest (1.84) at the lower end of that range. Within 1.5 eV of the Fermi level it is lowest (0.43) at the upper end of that range."]}, "run_times": {"this_property": ["Our DFT code, r²SCAN single point with density of states (5 atoms, 12×12×12 k-mesh, 21×21×21 k-mesh for the density of states, spin-polarised): 92 s on 16 vCPUs (AMD EPYC)."]}}